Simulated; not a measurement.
{"material": "amorphous La₀.₈Si₀.₂O₁.₆ on Si", "family": "amorphous insulators on silicon, germanium and other cubic channels", "design": {"channel": "Si", "host": "La", "guest": "Si", "share": 0.2, "nitrogen": 0}, "what": "one periodic stack of amorphous La₀.₈Si₀.₂O₁.₆ and Si(001), with two interfaces", "formula": "La32O80Si96", "method": "A stack is periodic, with two abrupt interfaces on Si(001), and has no native oxide, interlayer, hydrogen or fixed charge. The insulator has just enough extra anions to take the electrons of the faces' cut bonds. The insulator was melted and quenched between the faces by the learned potential PET-MAD, with every mass set to 25 u, under restraints that keep the channel whole, its back bonds free of anions, the anions apart and the film unpolarised. Then r²SCAN relaxed it for up to about eight steps at one k-point, with the channel's inner planes held, and lined up the two sides by the potentials at their atoms. The insulator's edges are medians over 6 cells of the glass alone, which PET-MAD quenched and r²SCAN relaxed. They are from PBE0 with 1/ε∞ of exact exchange, in one snapshot of PET-MAD's zero-point and 300 K vibrations. The channel's edges are HSE06's at r²SCAN's lattice, with the valence edge raised as spin–orbit coupling raises r²SCAN's. The code is our DFT code, but for the channel's lattice and spin–orbit shift and the glass's ε∞, which are VASP's.", "check_against_measurements": {"summary": "This method failed its check, against internal photoemission from one group on 12 channels and photoemission from seven groups on silicon. Between channels, a change in the insulator's conduction edge over the channel's valence edge was 0.68 eV off (root mean square), where 0.5 was allowed and predicting no change gives 0.70. A change of insulator was 0.69 eV off for electrons, against 0.64, and 0.87 for holes, against 0.92. Without silica, both were about twice as far off as predicting no change. Against internal photoemission, the conduction edges of insulators other than silica lay 0.5 eV too low on silicon, on average, and 0.5 eV too high on germanium. Barriers for holes were 0.7 eV too high on average, and Al₂O₃'s and HfO₂'s on silicon 0.9 to 2.3 eV too high. Nine of the alloy channels weren't compared, SiGe among them. The channel's gap, which the barrier for electrons subtracts, is unchecked, as are the density, the permittivity and the bonds.", "properties": {}}, "caveats": ["The potential feels no long-range field, and it sets where the ions near the interface end up, and so the interface's dipole. Melting eight pairs again in r²SCAN moved their mean barriers by up to 0.7 eV, and the standard errors leave that out.", "A stack has a gap if r²SCAN gives it over 0.3 eV at its one k-point. The others are averaged in, and the mean is unsound if they are the majority.", "By our own rule, a cell is partly crystallised if its cations' strongest Bragg peak is over half a perfect crystal's. Glassy ones have 0.15 to 0.4 of it, and some lie between.", "The hybrid's gaps of these glasses can miss those of real films by about 2 eV either way. Silica's is 9.9 eV against a measured 8.9 (Afanas'ev and Stesmans, 2000)."], "against_photoemission": "This very pair wasn't compared. In the check's AlLaO₃ on Si, the insulator's conduction edge over the channel's valence edge is within 0.1 eV of one group's measured value, and the barrier for holes is 0.36 eV above what follows from that group's gap of the insulator. In the check's LaLuO₃ on Si, the insulator's conduction edge over the channel's valence edge is 0.12 eV below one group's measured value, and the barrier for holes is 0.21 eV above what follows from that group's gap of the insulator. In the check's LaScO₃ on Si, the insulator's conduction edge over the channel's valence edge is 0.18 eV below one group's measured value, and the barrier for holes is within 0.1 eV of what follows from that group's gap of the insulator. This design may miss by another amount.", "this_stack": {"electron_barrier_ev": 2.015, "hole_barrier_ev": 2.704, "r2scan_gap_at_one_k_point_ev": 1.095}, "mean_of_all_stacks": {"electron_barrier_ev": 2.371, "hole_barrier_ev": 2.349, "percent_with_a_gap": 80.0}, "partly_crystallised": false, "strongest_bragg_peak_of_the_cations": 0.474, "mean_atom_of_the_channel_faces": {"bonds_to_insulator_anions": 2.0, "bonds_to_insulator_cations": 0.0, "bonds_along_the_face": 0.0, "share_with_under_four_bonds": 0.0}, "largest_force_left_ev_angstrom": 0.486, "quench_ps": 13.8, "structure_from_learned_potential": {"lattice_angstrom": [[10.88, 0.0, 0.0], [0.0, 10.88, 0.0], [0.0, 0.0, 32.169]], "sites_fractional": [["Si", 0.9867, 0.986, 0.4238], ["Si", 0.2663, 0.267, 0.4223], ["Si", 0.0231, 0.521, 0.4263], ["Si", 0.2368, 0.7293, 0.4246], ["Si", 0.5182, 0.012, 0.4247], ["Si", 0.7352, 0.2189, 0.4254], ["Si", 0.4817, 0.4786, 0.4233], ["Si", 0.7661, 0.782, 0.4261], ["Si", 0.1237, 0.3776, 0.3814], ["Si", 0.3768, 0.1227, 0.3825], ["Si", 0.1271, 0.8726, 0.3829], ["Si", 0.3772, 0.6235, 0.3812], ["Si", 0.6297, 0.3704, 0.3843], ["Si", 0.8761, 0.1217, 0.3798], ["Si", 0.627, 0.8776, 0.38], ["Si", 0.8744, 0.6289, 0.3861], ["Si", 0.9999, 0.2512, 0.3389], ["Si", 0.2503, 0.9991, 0.3398], ["Si", 0.9989, 0.749, 0.3399], ["Si", 0.25, 0.5005, 0.3383], ["Si", 0.5017, 0.25, 0.3395], ["Si", 0.7505, 0.0005, 0.3371], ["Si", 0.5007, 0.7505, 0.3389], ["Si", 0.7519, 0.5011, 0.3415], ["Si", 0.125, 0.125, 0.2959], ["Si", 0.375, 0.375, 0.2959], ["Si", 0.125, 0.625, 0.2959], ["Si", 0.375, 0.875, 0.2959], ["Si", 0.625, 0.125, 0.2959], ["Si", 0.875, 0.375, 0.2959], ["Si", 0.625, 0.625, 0.2959], ["Si", 0.875, 0.875, 0.2959], ["Si", 0.0, 0.0, 0.2537], ["Si", 0.25, 0.25, 0.2537], ["Si", 0.0, 0.5, 0.2537], ["Si", 0.25, 0.75, 0.2537], ["Si", 0.5, 0.0, 0.2537], ["Si", 0.75, 0.25, 0.2537], ["Si", 0.5, 0.5, 0.2537], ["Si", 0.75, 0.75, 0.2537], ["Si", 0.125, 0.375, 0.2114], ["Si", 0.375, 0.125, 0.2114], ["Si", 0.125, 0.875, 0.2114], ["Si", 0.375, 0.625, 0.2114], ["Si", 0.625, 0.375, 0.2114], ["Si", 0.875, 0.125, 0.2114], ["Si", 0.625, 0.875, 0.2114], ["Si", 0.875, 0.625, 0.2114], ["Si", 0.0, 0.25, 0.1691], ["Si", 0.25, 0.0, 0.1691], ["Si", 0.0, 0.75, 0.1691], ["Si", 0.25, 0.5, 0.1691], ["Si", 0.5, 0.25, 0.1691], ["Si", 0.75, 0.0, 0.1691], ["Si", 0.5, 0.75, 0.1691], ["Si", 0.75, 0.5, 0.1691], ["Si", 0.125, 0.125, 0.1268], ["Si", 0.375, 0.375, 0.1268], ["Si", 0.125, 0.625, 0.1268], ["Si", 0.375, 0.875, 0.1268], ["Si", 0.625, 0.125, 0.1268], ["Si", 0.875, 0.375, 0.1268], ["Si", 0.625, 0.625, 0.1268], ["Si", 0.875, 0.875, 0.1268], ["Si", 0.9988, 0.997, 0.0871], ["Si", 0.2528, 0.251, 0.0819], ["Si", 0.0002, 0.4984, 0.0828], ["Si", 0.2542, 0.7479, 0.0867], ["Si", 0.498, 0.9997, 0.0845], ["Si", 0.7494, 0.2516, 0.0843], ["Si", 0.5037, 0.493, 0.0849], ["Si", 0.7502, 0.7533, 0.083], ["Si", 0.1246, 0.3755, 0.0381], ["Si", 0.3825, 0.1232, 0.0393], ["Si", 0.1287, 0.875, 0.0472], ["Si", 0.3775, 0.6202, 0.0458], ["Si", 0.6226, 0.3691, 0.0392], ["Si", 0.8703, 0.1152, 0.0455], ["Si", 0.6169, 0.8757, 0.041], ["Si", 0.8796, 0.6299, 0.0402], ["Si", 0.0164, 0.2124, 0.0048], ["Si", 0.2339, 0.0085, 0.0032], ["Si", 0.0372, 0.7368, 0.0018], ["Si", 0.2409, 0.5252, 0.0003], ["Si", 0.5231, 0.2219, 0.993], ["Si", 0.7295, 0.0127, 0.0001], ["Si", 0.5082, 0.7274, 0.0012], ["Si", 0.7286, 0.5226, 0.0021], ["O", 0.7945, 0.9392, 0.9627], ["O", 0.4708, 0.9498, 0.4676], ["O", 0.4879, 0.3218, 0.5756], ["La", 0.01, 0.266, 0.4987], ["La", 0.8928, 0.0384, 0.7437], ["La", 0.7664, 0.0118, 0.4994], ["O", 0.1199, 0.1224, 0.6155], ["O", 0.8912, 0.0481, 0.637], ["La", 0.5175, 0.7951, 0.8336], ["O", 0.4648, 0.1094, 0.613], ["O", 0.2811, 0.1403, 0.8749], ["O", 0.0302, 0.2097, 0.7693], ["La", 0.5454, 0.9692, 0.7178], ["La", 0.9657, 0.9136, 0.5823], ["O", 0.7607, 0.3484, 0.7758], ["O", 0.5747, 0.3727, 0.7264], ["O", 0.8041, 0.2352, 0.4697], ["La", 0.9965, 0.3988, 0.7873], ["O", 0.8984, 0.4343, 0.8577], ["O", 0.1455, 0.6382, 0.9877], ["O", 0.9495, 0.2086, 0.9596], ["O", 0.1339, 0.4549, 0.8509], ["O", 0.2471, 0.0167, 0.803], ["O", 0.3071, 0.4872, 0.9568], ["La", 0.2388, 0.7954, 0.7454], ["O", 0.1759, 0.3956, 0.5373], ["O", 0.9851, 0.7465, 0.646], ["La", 0.9889, 0.0023, 0.9288], ["La", 0.1455, 0.6293, 0.521], ["La", 0.3212, 0.5253, 0.8191], ["O", 0.1553, 0.625, 0.6911], ["O", 0.0327, 0.0456, 0.4668], ["O", 0.7712, 0.4888, 0.9551], ["Si", 0.7914, 0.9922, 0.8555], ["O", 0.6977, 0.7666, 0.4701], ["O", 0.0258, 0.8489, 0.7529], ["La", 0.3909, 0.6661, 0.6068], ["La", 0.5412, 0.6093, 0.721], ["La", 0.2304, 0.1531, 0.7436], ["O", 0.8618, 0.9783, 0.8115], ["O", 0.6391, 0.1257, 0.9823], ["O", 0.2075, 0.7111, 0.8112], ["La", 0.7149, 0.52, 0.8228], ["Si", 0.122, 0.6918, 0.6442], ["La", 0.2644, 0.7736, 0.9153], ["O", 0.4714, 0.8087, 0.7603], ["O", 0.3744, 0.1531, 0.5352], ["O", 0.5378, 0.2446, 0.7978], ["O", 0.2212, 0.2291, 0.4685], ["O", 0.5262, 0.5839, 0.7973], ["O", 0.1187, 0.8301, 0.5407], ["O", 0.2264, 0.7975, 0.642], ["O", 0.7522, 0.8811, 0.722], ["Si", 0.0195, 0.4972, 0.8805], ["Si", 0.2538, 0.0058, 0.8529], ["O", 0.4444, 0.5428, 0.6635], ["O", 0.4916, 0.868, 0.6575], ["La", 0.4707, 0.3225, 0.6572], ["O", 0.9916, 0.4711, 0.4721], ["O", 0.3668, 0.9141, 0.8677], ["O", 0.6866, 0.1534, 0.7363], ["O", 0.3441, 0.5915, 0.5379], ["Si", 0.4863, 0.173, 0.5676], ["Si", 0.1451, 0.478, 0.7074], ["O", 0.2853, 0.7681, 0.4709], ["La", 0.275, 0.9709, 0.5079], ["Si", 0.6325, 0.2748, 0.7604], ["La", 0.8057, 0.7211, 0.9277], ["La", 0.5901, 0.9073, 0.5929], ["O", 0.5648, 0.7078, 0.5719], ["O", 0.0701, 0.0849, 0.6941], ["O", 0.3959, 0.6501, 0.8751], ["O", 0.5122, 0.524, 0.47], ["O", 0.6279, 0.1132, 0.439], ["La", 0.7979, 0.3746, 0.6947], ["Si", 0.0102, 0.1297, 0.6506], ["O", 0.6428, 0.985, 0.8528], ["O", 0.251, 0.9419, 0.9592], ["O", 0.3972, 0.8841, 0.5569], ["O", 0.8381, 0.1112, 0.8828], ["O", 0.131, 0.9384, 0.8742], ["La", 0.7937, 0.2274, 0.5897], ["O", 0.8832, 0.6278, 0.791], ["O", 0.4454, 0.7462, 0.9565], ["O", 0.6794, 0.3097, 0.6439], ["O", 0.8575, 0.8753, 0.8812], ["O", 0.6402, 0.3692, 0.8793], ["O", 0.6192, 0.1165, 0.552], ["O", 0.9949, 0.6424, 0.8863], ["O", 0.7347, 0.5752, 0.7039], ["La", 0.8231, 0.3136, 0.9136], ["O", 0.4679, 0.2699, 0.9493], ["O", 0.8733, 0.8886, 0.4384], ["O", 0.954, 0.2698, 0.6504], ["O", 0.9956, 0.4687, 0.7151], ["O", 0.9083, 0.0983, 0.5425], ["La", 0.5117, 0.2, 0.866], ["O", 0.0034, 0.8005, 0.9576], ["La", 0.1092, 0.3684, 0.6042], ["La", 0.5117, 0.5184, 0.9169], ["La", 0.5041, 0.7223, 0.5025], ["O", 0.3986, 0.163, 0.696], ["O", 0.0365, 0.4178, 0.9225], ["La", 0.2997, 0.0042, 0.6458], ["O", 0.7763, 0.8895, 0.5571], ["O", 0.374, 0.3725, 0.4341], ["O", 0.2967, 0.9657, 0.7169], ["O", 0.1475, 0.5933, 0.6071], ["O", 0.1319, 0.1189, 0.991], ["O", 0.2035, 0.3815, 0.6755], ["O", 0.662, 0.6579, 0.8797], ["La", 0.3695, 0.375, 0.5134], ["La", 0.8876, 0.7154, 0.7153], ["O", 0.9377, 0.3512, 0.5649], ["La", 0.0018, 0.7875, 0.8236], ["La", 0.2351, 0.3166, 0.9165], ["O", 0.6243, 0.6303, 0.9884], ["O", 0.1317, 0.6252, 0.4392], ["O", 0.2045, 0.465, 0.7542], ["O", 0.3845, 0.3852, 0.8748]]}, "structure_after_r2scan": {"lattice_angstrom": [[10.88, 0.0, 0.0], [0.0, 10.88, 0.0], [0.0, 0.0, 32.169]], "sites_fractional": [["Si", 0.9874, 0.9859, 0.4206], ["Si", 0.2696, 0.2632, 0.4224], ["Si", 0.0276, 0.5209, 0.4248], ["Si", 0.241, 0.73, 0.4227], ["Si", 0.5238, 0.0097, 0.4244], ["Si", 0.7387, 0.2174, 0.4243], ["Si", 0.4828, 0.4755, 0.4217], ["Si", 0.77, 0.7783, 0.4227], ["Si", 0.126, 0.3742, 0.3814], ["Si", 0.3803, 0.1206, 0.3826], ["Si", 0.1315, 0.8737, 0.3818], ["Si", 0.3799, 0.622, 0.3802], ["Si", 0.6316, 0.3685, 0.3837], ["Si", 0.876, 0.1217, 0.378], ["Si", 0.6281, 0.8756, 0.3788], ["Si", 0.8773, 0.6251, 0.3846], ["Si", 0.0006, 0.2515, 0.3382], ["Si", 0.2526, 0.0006, 0.3391], ["Si", 0.0006, 0.7495, 0.3394], ["Si", 0.2501, 0.4995, 0.338], ["Si", 0.502, 0.2495, 0.3392], ["Si", 0.7499, 0.9999, 0.3362], ["Si", 0.5011, 0.7501, 0.3381], ["Si", 0.752, 0.4999, 0.3405], ["Si", 0.125, 0.125, 0.2959], ["Si", 0.375, 0.375, 0.2959], ["Si", 0.125, 0.625, 0.2959], ["Si", 0.375, 0.875, 0.2959], ["Si", 0.625, 0.125, 0.2959], ["Si", 0.875, 0.375, 0.2959], ["Si", 0.625, 0.625, 0.2959], ["Si", 0.875, 0.875, 0.2959], ["Si", 0.0, 0.0, 0.2537], ["Si", 0.25, 0.25, 0.2537], ["Si", 0.0, 0.5, 0.2537], ["Si", 0.25, 0.75, 0.2537], ["Si", 0.5, 0.0, 0.2537], ["Si", 0.75, 0.25, 0.2537], ["Si", 0.5, 0.5, 0.2537], ["Si", 0.75, 0.75, 0.2537], ["Si", 0.125, 0.375, 0.2114], ["Si", 0.375, 0.125, 0.2114], ["Si", 0.125, 0.875, 0.2114], ["Si", 0.375, 0.625, 0.2114], ["Si", 0.625, 0.375, 0.2114], ["Si", 0.875, 0.125, 0.2114], ["Si", 0.625, 0.875, 0.2114], ["Si", 0.875, 0.625, 0.2114], ["Si", 0.0, 0.25, 0.1691], ["Si", 0.25, 0.0, 0.1691], ["Si", 0.0, 0.75, 0.1691], ["Si", 0.25, 0.5, 0.1691], ["Si", 0.5, 0.25, 0.1691], ["Si", 0.75, 0.0, 0.1691], ["Si", 0.5, 0.75, 0.1691], ["Si", 0.75, 0.5, 0.1691], ["Si", 0.125, 0.125, 0.1268], ["Si", 0.375, 0.375, 0.1268], ["Si", 0.125, 0.625, 0.1268], ["Si", 0.375, 0.875, 0.1268], ["Si", 0.625, 0.125, 0.1268], ["Si", 0.875, 0.375, 0.1268], ["Si", 0.625, 0.625, 0.1268], ["Si", 0.875, 0.875, 0.1268], ["Si", 0.9972, 0.999, 0.0864], ["Si", 0.2507, 0.2531, 0.0819], ["Si", 0.998, 0.5011, 0.0827], ["Si", 0.2519, 0.7499, 0.0865], ["Si", 0.4957, 0.0025, 0.0844], ["Si", 0.7474, 0.2532, 0.0839], ["Si", 0.5014, 0.4953, 0.0845], ["Si", 0.7482, 0.7551, 0.083], ["Si", 0.1227, 0.379, 0.038], ["Si", 0.3802, 0.1276, 0.0388], ["Si", 0.1281, 0.8774, 0.0464], ["Si", 0.3743, 0.6228, 0.0455], ["Si", 0.6205, 0.3724, 0.0383], ["Si", 0.8679, 0.1178, 0.0447], ["Si", 0.6142, 0.8784, 0.041], ["Si", 0.8773, 0.6332, 0.0396], ["Si", 0.0132, 0.2185, 0.0041], ["Si", 0.2311, 0.0142, 0.0024], ["Si", 0.0345, 0.7411, 0.0007], ["Si", 0.2372, 0.5297, 0.9995], ["Si", 0.5205, 0.2262, 0.9917], ["Si", 0.7254, 0.0163, 0.9996], ["Si", 0.5026, 0.7322, 0.0008], ["Si", 0.724, 0.5291, 0.0013], ["O", 0.7874, 0.9425, 0.9615], ["O", 0.4755, 0.9458, 0.4668], ["O", 0.529, 0.3155, 0.5687], ["La", 0.0166, 0.2689, 0.4995], ["La", 0.8878, 0.0543, 0.7433], ["La", 0.7902, 0.0082, 0.4981], ["O", 0.1093, 0.1119, 0.6121], ["O", 0.8783, 0.0528, 0.6342], ["La", 0.5106, 0.8099, 0.8335], ["O", 0.5075, 0.1119, 0.6129], ["O", 0.2645, 0.1541, 0.87], ["O", 0.0008, 0.252, 0.7524], ["La", 0.5511, 0.9722, 0.7161], ["La", 0.9838, 0.9168, 0.5835], ["O", 0.7427, 0.3647, 0.7727], ["O", 0.5548, 0.3774, 0.7216], ["O", 0.8102, 0.2396, 0.4676], ["La", 0.9833, 0.4264, 0.7868], ["O", 0.8862, 0.4463, 0.8576], ["O", 0.1427, 0.6428, 0.9859], ["O", 0.9495, 0.2197, 0.9582], ["O", 0.1212, 0.4696, 0.8488], ["O", 0.2146, 0.024, 0.7999], ["O", 0.3025, 0.4901, 0.956], ["La", 0.2328, 0.8647, 0.7493], ["O", 0.1875, 0.3947, 0.5381], ["O", 0.9793, 0.7526, 0.6457], ["La", 0.9808, 0.011, 0.9293], ["La", 0.148, 0.6289, 0.5195], ["La", 0.3077, 0.5486, 0.8173], ["O", 0.1639, 0.6541, 0.6918], ["O", 0.0231, 0.0481, 0.4642], ["O", 0.7638, 0.4981, 0.9535], ["Si", 0.7822, 0.0066, 0.8556], ["O", 0.704, 0.7593, 0.4669], ["O", 0.01, 0.8673, 0.7529], ["La", 0.3842, 0.6936, 0.6037], ["La", 0.5283, 0.6206, 0.7166], ["La", 0.2118, 0.2141, 0.7228], ["O", 0.8508, 0.9965, 0.8111], ["O", 0.6363, 0.1294, 0.9814], ["O", 0.1974, 0.7314, 0.8081], ["La", 0.6979, 0.5282, 0.822], ["Si", 0.1199, 0.7072, 0.6444], ["La", 0.2554, 0.7867, 0.9145], ["O", 0.4639, 0.8332, 0.7616], ["O", 0.3846, 0.1522, 0.539], ["O", 0.5248, 0.2542, 0.7945], ["O", 0.2283, 0.2222, 0.4687], ["O", 0.5141, 0.5994, 0.7942], ["O", 0.1244, 0.8305, 0.537], ["O", 0.2117, 0.8224, 0.6369], ["O", 0.7494, 0.8963, 0.7201], ["Si", 0.0087, 0.509, 0.88], ["Si", 0.2354, 0.0182, 0.8497], ["O", 0.4455, 0.5527, 0.6558], ["O", 0.5008, 0.8583, 0.6559], ["La", 0.4896, 0.3439, 0.6478], ["O", 0.9995, 0.4741, 0.4713], ["O", 0.3534, 0.9302, 0.8629], ["O", 0.6748, 0.1662, 0.7328], ["O", 0.3491, 0.5945, 0.5361], ["Si", 0.5114, 0.1656, 0.5651], ["Si", 0.1327, 0.5123, 0.7087], ["O", 0.2911, 0.7678, 0.4687], ["La", 0.2842, 0.9698, 0.5095], ["Si", 0.6181, 0.287, 0.757], ["La", 0.7985, 0.7287, 0.9266], ["La", 0.6197, 0.9052, 0.5948], ["O", 0.5658, 0.7238, 0.5672], ["O", 0.0619, 0.0809, 0.6913], ["O", 0.3854, 0.6653, 0.8745], ["O", 0.5175, 0.52, 0.4682], ["O", 0.634, 0.11, 0.438], ["La", 0.8062, 0.3844, 0.6962], ["Si", 0.002, 0.1277, 0.6478], ["O", 0.6332, 0.004, 0.8526], ["O", 0.2499, 0.9543, 0.9573], ["O", 0.3883, 0.9008, 0.5658], ["O", 0.8338, 0.1223, 0.8834], ["O", 0.118, 0.9496, 0.8738], ["La", 0.796, 0.2366, 0.5872], ["O", 0.8736, 0.636, 0.7913], ["O", 0.4373, 0.7505, 0.9563], ["O", 0.699, 0.3329, 0.6419], ["O", 0.8443, 0.8857, 0.8799], ["O", 0.6304, 0.3763, 0.8775], ["O", 0.634, 0.0987, 0.5459], ["O", 0.9868, 0.6546, 0.8856], ["O", 0.7231, 0.5858, 0.7043], ["La", 0.8135, 0.3223, 0.9134], ["O", 0.4657, 0.2726, 0.9476], ["O", 0.8779, 0.8835, 0.4339], ["O", 0.9572, 0.2718, 0.6491], ["O", 0.9832, 0.5154, 0.7153], ["O", 0.9203, 0.106, 0.5414], ["La", 0.4976, 0.2097, 0.863], ["O", 0.9999, 0.8067, 0.9568], ["La", 0.1132, 0.3753, 0.6059], ["La", 0.501, 0.527, 0.9161], ["La", 0.5119, 0.7185, 0.499], ["O", 0.3253, 0.2199, 0.6648], ["O", 0.029, 0.4287, 0.9214], ["La", 0.3138, 0.0202, 0.6359], ["O", 0.7991, 0.8831, 0.5553], ["O", 0.3747, 0.3713, 0.4336], ["O", 0.3263, 0.0166, 0.7114], ["O", 0.1479, 0.6045, 0.6081], ["O", 0.1259, 0.1215, 0.9907], ["O", 0.1741, 0.4068, 0.6777], ["O", 0.6517, 0.6681, 0.8787], ["La", 0.3797, 0.3745, 0.5143], ["La", 0.8801, 0.7277, 0.715], ["O", 0.9455, 0.3587, 0.5641], ["La", 0.9907, 0.8006, 0.8227], ["La", 0.223, 0.3265, 0.914], ["O", 0.6189, 0.6364, 0.9876], ["O", 0.1342, 0.6275, 0.4361], ["O", 0.192, 0.4805, 0.7544], ["O", 0.3732, 0.3984, 0.8729]]}, "definitions": "The barrier for holes is the channel's valence edge less the insulator's, and that for electrons is the insulator's conduction edge less the channel's. By our own rule, the glass's valence edge passes over one filled level for every 20 anions, which in oxides usually puts it 0.2 to 0.7 eV under the highest, and with nitrogen can put it further. Its conduction edge passes over up to as many empty levels that are spread over fewer than ten atoms.", "run_times": ["r²SCAN and HSE06 on the channel's crystal in our DFT code (8 atoms): 26 s on 16 vCPUs (Intel Xeon).", "melt, quench and vibrations of the glass with PET-MAD, 6 runs (91 atoms): 763 to 1,144 s each on 4 vCPUs (Intel Xeon).", "r²SCAN relaxation of the glass in our DFT code, 6 runs (91 atoms): 180 to 575 s each on 16 vCPUs (AMD EPYC, Intel Xeon).", "levels of the glass in our DFT code, once with HSE06 and twice with dielectric-dependent PBE0, 6 runs (91 atoms): 192 to 446 s each on 16 vCPUs (AMD EPYC, Intel Xeon).", "melt and quench of the insulator on the channel with PET-MAD, 10 runs (208 atoms): 545 to 1,108 s each on 16 vCPUs (AMD EPYC, Intel Xeon).", "r²SCAN relaxation of the stack in our DFT code, 10 runs (208 atoms): 118 to 236 s each on 16 vCPUs (AMD EPYC, Intel Xeon)."]}